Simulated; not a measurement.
{"series": "Capture at the (0/-1) level of B_Si in SiGe, ordered as zinc blende (the real alloy is random), alone and with a neighbouring defect", "what_changes": "the neighbour", "about": "These values are gathered from the members' own records, and the series may have further members that aren't given here. A pair of members is compared in the methods that have both. The methods disagree on it if two put it in opposite orders, each by more than any stated margin, and it's otherwise too close to tell if one is within that margin. Signs are counted likewise. A percentage is null where the mean size is within the margin. Agreement between methods doesn't show that they're right.", "quantities": [{"quantity": "the level above the valence band, in eV", "methods_and_checks": ["DFT, in supercells of 120 to 224 sites, with the screened hybrid HSE06, r²SCAN with 1/ε∞ of exact exchange (DD-r²SCAN), the middle-range hybrid HISS and plain r²SCAN. Each has its own band edges and its own curves, along the line between the two charges' minima. A small v is a vacancy. HSE06's levels passed their lab check, missing 55 measured ones, mostly in Si, Ge and GaN, by 0.13 eV on average (10% of the gap), while HISS's and r²SCAN's failed it. HSE06's differences within a host missed by 0.14 eV, nearly their own mean size, its only three in oxides were about 0.4 eV too shallow, and no gate oxide or silicon nitride was checked."], "members": [{"member": "B_Si–v_Ge", "note": "Its own record has further notes. The search for starts, in HSE06 or r²SCAN, met a state well under its own lowest B_Si–v_Ge(0), at this charge or another, in which the host had rearranged further or another defect had formed. That state wasn't taken as a start. The search for starts, in HSE06 or r²SCAN, met a state well under its own lowest B_Si–v_Ge(-1), at this charge or another, in which the host had rearranged further or another defect had formed. That state wasn't taken as a start.", "HSE06": 0.44, "DD-r²SCAN": 0.48, "HISS": 0.79, "r²SCAN": 0.27}, {"member": "B_Si–v_Si", "note": "Its own record has further notes.", "DD-r²SCAN": 0.35, "HISS": 0.55, "r²SCAN": 0.24}]}, {"quantity": "the mean of the two charges' relaxation energies, in eV", "methods_and_checks": ["DFT, in supercells of 120 to 224 sites, with the screened hybrid HSE06, r²SCAN with 1/ε∞ of exact exchange (DD-r²SCAN), the middle-range hybrid HISS and plain r²SCAN. Each has its own band edges and its own curves, along the line between the two charges' minima. A small v is a vacancy. These missed their lab check: 20 in HSE06, mostly in GaN, were too large by 0.17 eV on average (53% of their mean), as an offset and not a factor, though changes within a host were good to 28%."], "members": [{"member": "B_Si–v_Ge", "note": "Its own record has further notes. r²SCAN's rests on an extended curve.", "HSE06": 0.27, "DD-r²SCAN": 0.28, "HISS": 0.36, "r²SCAN": 0.22}, {"member": "B_Si–v_Si", "note": "Its own record has further notes.", "HSE06": 0.12, "DD-r²SCAN": 0.1, "HISS": 0.12, "r²SCAN": 0.05}], "agreement": {"margin": 0.03, "all methods": {"on_each_member's_sign": {"agree": 2, "disagree": 0}, "on_each_pair's_order": {"agree": 1, "disagree": 0}}, "DD-r²SCAN against HSE06": {"on_each_member's_sign": {"agree": 2, "disagree": 0}, "on_each_pair's_order": {"agree": 1, "disagree": 0}, "mean_difference": -0.005, "mean_absolute_difference_as_percent_of_the_mean_size": 7.7, "mean_absolute_difference_in_changes_between_members_as_percent_of_their_mean_size": 20.0}, "HISS against HSE06": {"on_each_member's_sign": {"agree": 2, "disagree": 0}, "on_each_pair's_order": {"agree": 1, "disagree": 0}, "mean_difference": 0.045, "mean_absolute_difference_as_percent_of_the_mean_size": 23.1, "mean_absolute_difference_in_changes_between_members_as_percent_of_their_mean_size": 60.0}, "r²SCAN against HSE06": {"on_each_member's_sign": {"agree": 2, "disagree": 0}, "on_each_pair's_order": {"agree": 1, "disagree": 0}, "mean_difference": -0.06, "mean_absolute_difference_as_percent_of_the_mean_size": 30.8, "mean_absolute_difference_in_changes_between_members_as_percent_of_their_mean_size": 13.3}}}, {"quantity": "the classical barrier to capturing an electron, in eV, where the level is in the gap and the curves give one under 2.5", "methods_and_checks": ["DFT, in supercells of 120 to 224 sites, with the screened hybrid HSE06, r²SCAN with 1/ε∞ of exact exchange (DD-r²SCAN), the middle-range hybrid HISS and plain r²SCAN. Each has its own band edges and its own curves, along the line between the two charges' minima. A small v is a vacancy. These missed their lab check: half of 16 in HSE06 were 0.12 to 2.3 eV where the measured activation energy is under 0.09, so a high one doesn't show that the real capture is slow."], "members": [{"member": "B_Si–v_Ge", "note": "Its own record has further notes. HSE06's is not found, as too few points count. DD-r²SCAN's and r²SCAN's rest on an extended curve."}, {"member": "B_Si–v_Si", "note": "Its own record has further notes. HSE06's, DD-r²SCAN's and r²SCAN's rest on an extended curve."}]}, {"quantity": "the classical barrier to capturing a hole, in eV, where the level is in the gap and the curves give one under 2.5", "methods_and_checks": ["DFT, in supercells of 120 to 224 sites, with the screened hybrid HSE06, r²SCAN with 1/ε∞ of exact exchange (DD-r²SCAN), the middle-range hybrid HISS and plain r²SCAN. Each has its own band edges and its own curves, along the line between the two charges' minima. A small v is a vacancy. These missed their lab check: half of 16 in HSE06 were 0.12 to 2.3 eV where the measured activation energy is under 0.09, so a high one doesn't show that the real capture is slow."], "members": [{"member": "B_Si–v_Ge", "note": "Its own record has further notes. HSE06's is 0.3 to 1.1, by where the extension begins. r²SCAN's rests on an extended curve.", "r²SCAN": 0.05}, {"member": "B_Si–v_Si", "note": "Its own record has further notes. HSE06's is 0.2 to 0.4, by where the extension begins. HISS's and r²SCAN's rest on an extended curve."}]}]}